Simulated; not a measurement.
{"material": "amorphous SiO₂/largely crystalline HfO₂ with an oxide layer of 75% La and 25% Dy", "family": "dipole layers between amorphous silica and largely crystalline hafnia", "design": {"dopant": "La", "codopant": "Dy", "share": 25}, "added_cations_1e14_per_cm2": {"Dy": 1.81, "La": 5.44}, "method": "Learned potentials made this structure. NEP89 quenched the two films, and PET-MAD relaxed them, and then, with every mass set to 25 u, melted the middle of the stack at 5000 K, held it at 3200 K for 4.5 ps, cooled it to 1400 K in 9 ps and then to 100 K, and relaxed it. r²SCAN in our DFT code at 500 eV (PAW, Γ point, dipole correction) then relaxed it for up to 12 steps, towards 0.12 eV/Å. Atoms tagged 0 stayed where the potentials put them, and those tagged 2 moved as one body. The undoped stacks' and crystalline oxides' values were calculated beforehand in our DFT code, with the same PAW files. A threshold shift is the vacuum step of a blank, which is the same stack with a layer of HfO₂, less this stack's. The learned potential is poor for open 4f shells, so it melted Y in place of Dy, and only the DFT relaxation tells the two apart. There Dy is trivalent, with its 4f electrons held in the core, so their levels are left out of the gap.", "check_against_measurements": "This method missed its check: for six elements, differences between mean shifts were 0.32 V off, where 0.25 was allowed and predicting no change gives 0.44. That supports a large change's direction, and not its size. The other quantities are unchecked. Measured with Dy alone, in other stacks: about −0.25 V from a 1 nm cap, of which an unknown share reached the interface (Van Elshocht et al., Journal of Vacuum Science and Technology B 27, 209, 2009).", "limits": "There is no silicon channel, gate metal or fixed charge, and the layer was put at the interface by hand. The potentials have no explicit long-range electrostatics. PET-MAD's energies favour large dipoles more than r²SCAN's do, so it probably exaggerates differences between layers. The slab's free faces can set its gap. The melt's height is fixed by an assumed volume for each oxide, which the added thickness mostly repeats.", "note": "This is one small glass. Its step scatters from glass to glass by 0.6 to 1.2 V, depending on the layer, so only the mean of many is a prediction. A state's shares are as our DFT code divides it among the atoms, and another division would give other shares.", "caution": "Some of these results are doubtful; see the notes after them.", "zero_of_the_shifts": "The blank only adds HfO₂ to HfO₂, which should shift nothing, yet its vacuum step lies 0.26 ± 0.05 V from that of the stack with no layer, for an unknown cause. So the zero of these shifts is unsure by about that much, and those from the blank were mostly more negative than the measured ones.", "threshold_shift_of_all_cells_V": {"mean": -0.62, "standard_error": 0.06, "cells": 127, "mean_from_the_stack_with_no_layer": -0.359}, "r2SCAN": {"vacuum_step_hafnia_less_silica_eV": -0.796, "slab_gap_eV": 4.334, "highest_filled_state_shares": {"O": 0.92, "Si": 0.01, "Hf": 0.01, "Dy": 0.01, "La": 0.06}, "lowest_empty_state_shares": {"O": 0.6, "Si": 0.16, "Hf": 0.09, "Dy": 0.01, "La": 0.14}, "threshold_shift_V": -0.797, "largest_force_left_eV_per_angstrom": 2.154, "dopants": {"Dy": {"effective_coordination_number": 5.48, "oxygen_bond_angstrom": 2.279, "share_of_its_oxygens_on_Si": 0.42, "share_of_its_oxygens_on_Hf": 0.42}, "La": {"effective_coordination_number": 5.23, "oxygen_bond_angstrom": 2.417, "share_of_its_oxygens_on_Si": 0.25, "share_of_its_oxygens_on_Hf": 0.67}}, "Si_O_Si_bridges": 44, "oxygens_on_one_Si": 8, "O_O_bonds": 0}, "structure_from_the_learned_potentials": {"cell_angstrom": [10.5, 10.5, 29.0], "elements": "O O O Si O Si O Si O O O Si Si O Si O Si O O Si O O O Si Si O O O Si Si O Si O Si O Si O Si O Si O O Si O Si O O O O Si O O O O O O O O O O Si O Si O Si O O O O O Si O O O O O Hf O Hf Hf Hf Hf O O O O Hf O O Hf O O Hf O O Hf O O Hf O O O Hf O O O O Hf O Hf Hf O O O Hf O Hf O Hf O Hf O O Hf O O O O O O O O O O Hf Hf O Hf O Hf O O Hf O Dy O La O O O O O La La Dy La O O O O O O La La", "tags": "00010110010111000001011011011100011010101001101101001010110000110101000111112111221121212222221222112111212122122211121211122221211211212212211211111111111111111111", "positions_angstrom": [[5.747, 2.725, 7.395], [1.735, 3.892, 5.426], [0.318, 4.396, 7.573], [6.297, 3.019, 8.89], [6.294, 5.914, 7.255], [5.086, 5.576, 15.41], [2.728, 4.699, 9.066], [0.259, 4.372, 5.945], [9.318, 0.576, 5.165], [6.045, 2.373, 12.363], [5.131, 6.697, 5.159], [9.764, 8.727, 11.148], [1.119, 4.927, 8.912], [0.764, 4.192, 12.914], [8.843, 1.992, 5.825], [10.344, 5.91, 5.542], [7.461, 5.685, 8.357], [9.013, 8.357, 5.804], [1.593, 8.544, 7.529], [6.675, 8.986, 10.776], [6.5, 4.325, 5.204], [5.695, 9.014, 9.468], [8.499, 1.779, 11.879], [5.953, 2.95, 5.806], [1.488, 8.069, 9.061], [6.554, 10.39, 11.581], [3.918, 0.04, 8.391], [0.498, 4.178, 10.23], [1.222, 3.482, 11.526], [4.252, 8.953, 8.746], [9.634, 3.344, 5.335], [9.035, 6.769, 6.006], [1.346, 0.962, 8.197], [3.8, 4.436, 10.267], [10.422, 1.712, 14.883], [6.416, 5.857, 5.626], [0.394, 8.83, 9.958], [2.049, 9.017, 6.046], [6.831, 1.786, 9.784], [10.226, 0.905, 8.228], [6.964, 6.358, 9.736], [4.352, 7.884, 7.498], [3.193, 3.701, 6.154], [0.998, 6.528, 9.075], [6.139, 6.205, 11.163], [0.735, 9.336, 5.189], [2.998, 8.366, 9.658], [4.538, 5.759, 10.887], [9.304, 1.963, 7.394], [6.915, 1.483, 11.402], [8.743, 6.346, 7.579], [9.842, 10.011, 7.501], [2.037, 3.769, 15.839], [4.4, 3.028, 5.241], [6.085, 7.772, 11.7], [3.531, 5.275, 6.635], [4.999, 3.554, 9.689], [2.841, 3.72, 11.406], [7.236, 1.981, 5.49], [2.794, 10.474, 6.153], [9.833, 9.723, 5.901], [7.792, 6.409, 5.051], [9.876, 1.105, 11.335], [0.723, 1.949, 11.658], [3.943, 6.858, 6.262], [9.737, 0.983, 9.74], [7.516, 4.09, 8.674], [0.455, 5.953, 15.071], [2.828, 7.73, 5.448], [3.059, 2.506, 7.276], [2.815, 0.906, 7.506], [8.267, 8.774, 10.483], [2.25, 8.065, 20.281], [3.679, 10.444, 18.751], [7.519, 2.767, 18.268], [2.98, 0.568, 14.999], [0.502, 5.617, 23.519], [10.293, 2.474, 18.042], [9.192, 4.06, 18.675], [0.39, 1.57, 19.74], [2.253, 8.281, 22.414], [7.501, 5.618, 23.519], [4.102, 7.847, 18.246], [9.994, 10.13, 12.003], [7.502, 6.87, 21.935], [4.458, 2.612, 18.088], [9.251, 8.281, 22.417], [5.8, 2.859, 20.273], [7.499, 4.146, 22.131], [5.748, 3.03, 22.421], [0.5, 9.396, 22.131], [9.25, 4.47, 23.946], [7.502, 0.365, 23.525], [7.499, 1.619, 21.943], [5.809, 0.304, 19.938], [0.501, 0.364, 23.525], [5.756, 9.718, 23.946], [2.251, 4.467, 23.948], [0.341, 3.658, 14.834], [2.242, 2.369, 20.2], [7.504, 9.398, 22.128], [5.816, 8.024, 20.257], [7.507, 6.732, 19.769], [7.597, 0.075, 18.176], [5.746, 1.662, 23.897], [6.626, 6.058, 15.231], [2.249, 6.91, 23.886], [0.45, 6.585, 19.768], [5.751, 6.912, 23.888], [4.0, 5.617, 23.517], [5.881, 4.032, 18.439], [3.998, 4.144, 22.128], [9.249, 9.716, 23.949], [9.252, 1.66, 23.897], [2.281, 9.072, 18.38], [0.437, 7.884, 18.259], [5.784, 9.375, 18.416], [2.248, 1.657, 23.899], [9.352, 9.369, 18.491], [5.748, 4.472, 23.943], [4.116, 1.588, 19.778], [5.632, 5.52, 19.757], [0.827, 10.428, 18.699], [2.249, 3.027, 22.424], [0.501, 6.869, 21.933], [4.001, 6.87, 21.933], [2.253, 9.715, 23.944], [6.879, 5.267, 12.182], [9.253, 6.91, 23.891], [7.585, 8.031, 18.202], [7.613, 5.31, 18.09], [0.501, 1.617, 21.942], [9.226, 5.492, 20.148], [2.244, 8.814, 16.445], [9.249, 3.029, 22.422], [3.982, 6.728, 19.867], [3.998, 1.618, 21.941], [5.754, 8.281, 22.414], [9.241, 8.018, 20.231], [4.003, 0.364, 23.524], [4.005, 9.397, 22.13], [9.244, 0.284, 20.025], [7.517, 1.366, 19.828], [0.501, 4.144, 22.131], [0.971, 10.182, 15.081], [9.632, 9.76, 16.496], [4.105, 9.045, 14.91], [9.226, 2.825, 20.338], [4.815, 4.982, 16.946], [6.514, 2.215, 15.345], [10.051, 7.493, 12.112], [1.926, 8.69, 13.774], [8.383, 1.435, 16.241], [1.43, 6.738, 13.062], [6.888, 3.794, 13.749], [4.158, 2.349, 15.688], [8.913, 4.081, 15.369], [5.419, 9.829, 16.57], [2.328, 5.7, 19.299], [4.867, 4.3, 14.429], [10.474, 5.38, 17.893], [3.879, 6.64, 15.158], [2.161, 5.863, 16.792], [8.767, 6.342, 16.087]]}, "structure_after_r2SCAN": {"cell_angstrom": [10.5, 10.5, 29.0], "elements": "O O O Si O Si O Si O O O Si Si O Si O Si O O Si O O O Si Si O O O Si Si O Si O Si O Si O Si O Si O O Si O Si O O O O Si O O O O O O O O O O Si O Si O Si O O O O O Si O O O O O Hf O Hf Hf Hf Hf O O O O Hf O O Hf O O Hf O O Hf O O Hf O O O Hf O O O O Hf O Hf Hf O O O Hf O Hf O Hf O Hf O O Hf O O O O O O O O O O Hf Hf O Hf O Hf O O Hf O Dy O La O O O O O La La Dy La O O O O O O La La", "tags": "00010110010111000001011011011100011010101001101101001010110000110101000111112111221121212222221222112111212122122211121211122221211211212212211211111111111111111111", "positions_angstrom": [[5.747, 2.725, 7.395], [1.735, 3.892, 5.426], [0.318, 4.396, 7.573], [6.279, 3.038, 8.91], [6.294, 5.914, 7.255], [5.379, 6.024, 14.522], [2.718, 4.752, 9.003], [0.259, 4.372, 5.945], [9.318, 0.576, 5.165], [6.205, 2.253, 12.71], [5.131, 6.697, 5.159], [9.772, 8.784, 11.19], [1.104, 4.951, 8.894], [0.69, 4.218, 12.804], [8.843, 1.992, 5.825], [10.344, 5.91, 5.542], [7.461, 5.685, 8.357], [9.013, 8.357, 5.804], [1.593, 8.544, 7.529], [6.705, 9.006, 10.749], [6.5, 4.325, 5.204], [5.678, 9.075, 9.489], [8.534, 1.815, 11.868], [5.953, 2.95, 5.806], [1.476, 8.093, 9.063], [6.549, 10.387, 11.623], [3.918, 0.04, 8.391], [0.485, 4.169, 10.169], [1.214, 3.522, 11.488], [4.25, 8.958, 8.74], [9.634, 3.344, 5.335], [9.035, 6.769, 6.006], [1.346, 0.962, 8.197], [3.793, 4.508, 10.198], [10.406, 1.809, 14.332], [6.416, 5.857, 5.626], [0.412, 8.842, 10.004], [2.049, 9.017, 6.046], [6.764, 1.844, 9.898], [10.226, 0.905, 8.228], [6.949, 6.574, 9.57], [4.352, 7.884, 7.498], [3.193, 3.701, 6.154], [0.974, 6.551, 9.127], [6.164, 6.233, 10.971], [0.735, 9.336, 5.189], [2.994, 8.357, 9.642], [4.548, 5.868, 10.708], [9.304, 1.963, 7.394], [6.928, 1.499, 11.503], [8.743, 6.346, 7.579], [9.842, 10.011, 7.501], [2.451, 4.061, 15.18], [4.4, 3.028, 5.241], [6.157, 7.753, 11.656], [3.531, 5.275, 6.635], [4.956, 3.57, 9.658], [2.835, 3.843, 11.358], [7.236, 1.981, 5.49], [2.794, 10.474, 6.153], [9.833, 9.723, 5.901], [7.792, 6.409, 5.051], [9.922, 1.162, 11.305], [0.822, 1.941, 11.51], [3.943, 6.858, 6.262], [9.708, 0.962, 9.727], [7.516, 4.09, 8.674], [0.81, 6.318, 14.454], [2.828, 7.73, 5.448], [3.059, 2.506, 7.276], [2.815, 0.906, 7.506], [8.3, 8.881, 10.472], [2.779, 8.477, 19.266], [4.166, 10.792, 17.633], [8.052, 2.876, 17.285], [3.114, 0.872, 14.035], [0.988, 5.948, 22.48], [10.932, 2.983, 16.871], [9.566, 4.378, 17.584], [0.872, 1.964, 18.635], [2.739, 8.613, 21.375], [7.986, 5.949, 22.48], [4.57, 8.235, 17.198], [10.03, 10.205, 12.022], [7.988, 7.202, 20.896], [4.654, 3.022, 17.121], [9.737, 8.612, 21.378], [6.28, 3.141, 19.185], [7.985, 4.478, 21.092], [6.234, 3.362, 21.382], [0.986, 9.728, 21.092], [9.735, 4.801, 22.907], [7.988, 0.697, 22.486], [7.985, 1.951, 20.904], [6.213, 0.609, 18.931], [0.987, 0.696, 22.486], [6.241, 10.05, 22.907], [2.737, 4.799, 22.909], [0.508, 3.64, 14.809], [2.691, 2.693, 19.196], [7.99, 9.73, 21.089], [6.275, 8.348, 19.199], [7.886, 6.936, 18.724], [8.027, 0.212, 17.309], [6.232, 1.994, 22.858], [6.972, 6.356, 14.339], [2.735, 7.242, 22.847], [0.852, 6.839, 18.804], [6.237, 7.244, 22.85], [4.486, 5.949, 22.478], [6.318, 4.172, 17.156], [4.483, 4.476, 21.09], [9.735, 10.048, 22.91], [9.738, 1.992, 22.858], [2.704, 9.425, 17.42], [0.932, 8.176, 17.323], [6.07, 9.741, 17.412], [2.734, 1.989, 22.86], [9.834, 9.59, 17.579], [6.234, 4.803, 22.904], [4.564, 1.943, 18.757], [6.051, 5.782, 18.626], [1.272, 10.819, 17.55], [2.735, 3.359, 21.385], [0.986, 7.201, 20.894], [4.487, 7.202, 20.894], [2.739, 10.047, 22.905], [6.998, 5.084, 11.59], [9.739, 7.242, 22.852], [8.188, 8.177, 17.171], [7.995, 5.569, 17.1], [0.986, 1.949, 20.903], [9.607, 5.783, 19.117], [2.597, 9.101, 15.491], [9.735, 3.361, 21.384], [4.516, 7.025, 18.833], [4.484, 1.95, 20.902], [6.24, 8.613, 21.376], [9.72, 8.326, 19.251], [4.489, 0.696, 22.485], [4.491, 9.729, 21.091], [9.773, 0.642, 18.979], [7.972, 1.622, 18.865], [0.987, 4.476, 21.092], [1.155, 10.324, 14.197], [9.852, 9.691, 15.495], [4.393, 9.497, 13.955], [9.755, 3.155, 19.256], [5.084, 5.539, 16.065], [6.567, 3.324, 15.392], [9.969, 7.582, 12.211], [2.222, 8.893, 12.83], [8.167, 1.232, 15.279], [1.721, 6.841, 12.5], [7.347, 4.22, 13.496], [4.277, 2.769, 14.663], [9.185, 4.449, 14.979], [6.112, 10.41, 15.5], [2.783, 6.056, 18.426], [5.148, 4.739, 13.564], [10.986, 5.66, 17.016], [4.22, 7.106, 14.152], [2.599, 6.251, 15.987], [9.184, 6.972, 15.191]]}, "notes_on_the_results": {"known_limit": "Where our DFT code holds a lanthanide's 4f shell in the core, it uses pslibrary's PAW files with an added f projector. That projector was set by agreement with VASP, so a repeat in VASP isn't wholly independent. "}, "run_times": ["melt and quench of 2 cells with the learned potential PET-MAD, 64 runs (164 atoms): 2,838 to 6,521 s each on 4 vCPUs (AMD EPYC, Intel Xeon).", "r²SCAN relaxation in our DFT code, 127 runs (164 atoms): 148 to 838 s each on 16 vCPUs (AMD EPYC, Intel Xeon).", "HSE06 single point in our DFT code, 4 runs (164 atoms): 502 to 893 s each on 16 vCPUs (AMD EPYC, Intel Xeon)."]}